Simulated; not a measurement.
{"formula": "ScTaO4", "space_group": "Pnc2", "property": "point defect", "of": {"defect": "Ta on Sc's site"}, "method": {"name": "r²SCAN supercell at one k-point, searched from several starting structures in PBEsol, corrected for its size, and set against HSE06's band edges", "program": "VASP 6.6.1, with our DFT code for the band edges and the permittivity, and pydefect 0.10.1 for the correction"}, "notes": ["Charges from +2 to −2 were calculated, in a supercell of 96 atoms whose images lie 11.1 Å apart. There, at one mean-value k-point, away from Γ, VASP relaxed 19 defect structures with PBEsol, and then, with r²SCAN, the best at each charge that the defect held. A relaxation stops, often at its first step in the second functional, once it is predicted to gain under 4 meV more in the first or 8 meV in the second, and that gain is counted. One that runs out of steps may have up to 50 meV left. The size correction (after Kumagai and Oba) uses a static permittivity of 21 to 27 by axis.", "Where Ta has a partly filled d or f shell, its levels are less sure, since r²SCAN misplaces such a shell.", "The remaining notes are on the crystal's structure and ground state.", "In a wide-gap oxide of Ti, V, Nb, Ta, Mo or W, the gap in r²SCAN is typically 0 to 15% below the measured edge of absorption, by our tests."], "caution": "Some of these results are doubtful; see the notes after them.", "values": {"host_band_gap_eV": 5.24, "stable_charges": [2, 1, -1, -2], "further_charges_may_be_stable": true, "transition_levels": [{"charges": "+2/+1", "above_valence_band_eV": 4.31, "below_conduction_band_eV": 0.93, "kind": "electron localised at the defect"}, {"charges": "+1/-1", "above_valence_band_eV": null, "below_conduction_band_eV": null}, {"charges": "-1/-2", "above_valence_band_eV": 4.91, "below_conduction_band_eV": 0.33}], "formation_energy_with_fermi_level_at_valence_band_top_eV": {"+2": -8.09, "+1": -3.78, "0": 1.19, "-1": 5.96, "-2": 10.87}, "formation_energy_with_fermi_level_in_mid_gap_eV": -2.85, "growth_for_these_energies": {"favours_the_defect": "most", "chemical_potentials_from_elements_at_0_K_eV": {"Ta": -0.11, "Sc": -3.54}, "in_equilibrium_with": ["solid Ta₂O₅ (structure by analogy)", "solid Ta₄O₅ (structure by analogy)"]}, "opposite_growth": {"chemical_potentials_from_elements_at_0_K_eV": {"Ta": -8.39, "Sc": -7.99}, "in_equilibrium_with": ["O₂ gas at 1000 K and 1 bar", "solid Sc₂O₃ from the Materials Project"], "adds_to_formation_energy_eV": 3.83}, "unpaired_electrons": {"+2": 0, "+1": 1, "-1": 1, "-2": 0}, "capture_of_a_carrier": {"charge_before": 1, "captures": "hole", "zero_phonon_line_eV": 4.31, "relaxation_energy_eV": 0.82, "mean_phonon_energy_meV": 84, "huang_rhys_factor": 9.7, "classical_barrier_to_nonradiative_capture_eV": 3.75, "emission_peak_if_radiative_eV": 3.5, "emission_width_at_300_K_eV": 0.64}}, "structure": {"cell": {"a": 5.141, "b": 4.781, "c": 5.686}, "sites": [["Sc", "2a", 0, 0, 0], ["Ta", "2b", 0.5, 0, 0.354], ["O", "4c", 0.1862, 0.212, 0.2857], ["O", "4c", 0.342, 0.738, 0.5638]], "relaxed_in": "r²SCAN", "starting_structure": "a calculated one from the Alexandria database"}, "ground_state": {"method": "r²SCAN", "program": "our DFT code", "energy_above_hull_meV_per_atom": 17, "magnetic_order": "none"}, "notes_on_the_results": {"notes": ["Aligned by the mean electrostatic potential, HSE06's valence-band top lies 0.71 eV below r²SCAN's, and its conduction-band bottom 0.39 eV above r²SCAN's, whose gap is 4.14 eV with the supercell's settings. These values leave out spin–orbit coupling, which narrows the ground state's gap by 0.02 eV. Unless it is said below, a deep level stays put while those edges move, so its depth changes by that edge's shift.", "At the level (+2/+1) the electron is localised on a single Ta (one with 6 O neighbours). Its energy is taken from the orbital that it fills, in the distorted cell with that orbital empty, since r²SCAN would spread it out, and moves with the conduction-band bottom from r²SCAN to HSE06. The level (+1/−1) isn't settled, since if the localised electron comes out too deep, it comes out too near the conduction band. The crossing (+2/−1) doesn't depend on that, and lies 4.69 eV above the valence-band top.", "At a charge of +2, it has 6 O at 1.94 to 2.06 Å, where Sc had 6 O at 2.07 to 2.14 Å. At a charge of −1, with one unpaired electron and 71% of the atoms' spin on three Ta, it has 6 O at 2.03 to 2.20 Å, where Sc had 6 O at 2.07 to 2.14 Å, and lies 0.3 Å off the site. At a charge of −2, it has 6 O at 2.01 to 2.24 Å, where Sc had 6 O at 2.07 to 2.14 Å, and lies 0.3 Å off the site. At a charge of +1 the defect has the localised electron. 71% of its orbital is on one Ta. The Ta's 6 bonds to O, of 1.94 to 2.06 Å, lengthen by between 0.00 and 0.10 Å.", "At a charge of +1 the defect can capture a hole from the valence-band top, which frees 4.31 eV. The atoms then move, by 1.3 amu^½ Å in mass-weighted distance, and give 0.82 eV to phonons, so the emission peaks at 3.50 eV. Of that relaxation, 0.32 eV is the correction for the cell's size, mostly for the ions' polarisation beyond it. The motion and its forces are only those within the cell. By the forces that set off that motion, the phonons' mean energy is 84 meV, and so the Huang–Rhys factor is 9.7. That makes the band 0.62 eV wide at half its height in the cold, and 0.64 eV at 300 K. The two states' parabolas cross 3.7 eV up, which is the classical barrier to capture without light. Any error in HSE06's gap passes into these energies. Stiff modes rule the phonons' mean energy, so the Huang–Rhys factor is a lower bound. This isn't the light of a transition within Ta's own d or f shells, which wasn't calculated. The hole is taken from its band's edge, though by this method it first traps itself in this crystal, by 0.71 eV, which would lower the zero-phonon line by as much. In our tests in GaN, this method's emission peaks were 0.15 to 0.9 eV too low.", "By this method an electron also traps itself in the perfect crystal, by 0.30 eV, so no more than the rest of its depth binds it to the defect.", "These numbers aren't settled, and are only for information. Counted from the valence-band top, the runs put the level (+1/−1) at 4.87 eV.", "O₂ is taken as no richer than at 1000 K and 1 bar, and all else is at 0 K. With the Fermi level less than 4.05 eV above the valence-band top its energy is below zero, so it would form until it had pushed the Fermi level back.", "The level (−1/−2) lies inside r²SCAN's own conduction band, and would leave the gap if it moved with that edge to HSE06's. By this method, the last electron at a charge of −2 is bound hardly more deeply, if at all, than one that traps itself in the perfect crystal, which gains 0.30 eV with its self-interaction avoided. So it may belong or pass to the host, and that charge may not be stable. Each charge's spin was chosen at a k-point that splits degenerate levels, and in PBEsol unless another came close there, so a higher one may be the true one. Only the nearest neighbours are listed, so longer bonds may be left out. In such a compound of Ta, HSE06's gap may be too wide as well as too narrow, and the levels' depths err with it. The edges' error also passes into the formation energies of charged states, and of those with a shallow or localised carrier.", "The remaining notes are on the crystal's structure and ground state.", "The crystal lies 17 meV per atom above another structure of this formula, one from the Materials Project in space group P2/c."], "on_the_method": {"known_error": "This sort of defect wasn't checked systematically, but donors' levels deeper than 0.1 eV were 0.4 eV from measured ones on average, and anion vacancies' 0.6 eV; formation energies were 0.5 eV off for Schottky and Frenkel pairs, nearly all in halides, and a like calculation of neutral oxygen vacancies was 0.8 eV off."}}, "run_times": {"this_property": ["Our DFT code, r²SCAN single point (12 atoms, 72 k-points): 10 s on 4 vCPUs (AMD EPYC).", "Our DFT code, HSE06 single point with band energies (12 atoms, 36 k-points, bands at 1 k-point): 24 s on 16 vCPUs (AMD EPYC).", "Our DFT code, r²SCAN single point with band energies (12 atoms, 128 k-points, bands at 4 k-points): 13 s on 4 vCPUs (AMD EPYC).", "Our DFT code, r²SCAN DFPT Γ-point phonons, permittivity and Born charges with their ground state (12 atoms, 72 k-points, further k-points of its own for the field's response): 25 s on 16 vCPUs (AMD EPYC).", "pydefect, finite-size charge corrections, 25 runs: 2 to 3 s each on 4 vCPUs, summing to 57 s.", "Its runs, timed or not, include those on the perfect crystal, and any on an element, but not those behind its hull of competing phases."]}}